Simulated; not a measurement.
{"formula": "KSrPuCl6", "space_group": "P-31c", "property": "magnetic ordering temperature, exchange couplings and magnons", "method": {"name": "r²SCAN+U (U = 1 eV on Pu) fit to collinear orders' energies, with a classical Monte Carlo", "program": "The DFT code and UppASD 6.0.2", "known_error": "Our tests had too few crystals with such spins to give its error."}, "notes": ["These values belong to the calculated collinear order, which may well not be the real one, and another order would have others.", "The couplings are from the energies of collinear orders, with the relaxed crystal held. 9 runs were made, in cells of up to 36 atoms. The k-meshes have 9 to 18 points. The order's distortion, which is averaged out of the structure, is left out of these runs too. It lowers the calculated order, so the model can understate that order's stability and its ordering temperature.", "The remaining notes are on the crystal's structure and ground state.", "With spin–orbit coupling a gap in r²SCAN+U is usually too narrow, so it needn't be nearer the real one than the gap without.", "r²SCAN+U can choose the wrong magnetic order, or give one to a crystal that really has none."], "caution": "Some of these results are doubtful; see the notes after them.", "structure": {"cell": {"a": 7.43, "c": 12.829}, "sites": [["K", "2b", 0, 0, 0], ["Sr", "2c", "1/3", "2/3", 0.25], ["Pu", "2d", "2/3", "1/3", 0.25], ["Cl", "12i", 0.016, 0.3682, 0.6328]], "relaxed_in": "r²SCAN+U (U = 1 eV on Pu)", "starting_structure": "a calculated one from the Alexandria database"}, "values": {"curie_temperature_K": null}, "ground_state": {"method": "r²SCAN+U", "program": "dft", "energy_above_hull_meV_per_atom": 43, "magnetic_order": "ferromagnetic", "kind_of_order_is_decided_in_this_method": false}, "notes_on_the_results": {"notes": ["The fit is too poor for any of the figures below to be given as a value. Such a misfit comes from couplings of more than two spins, from orbitals that are filled differently in different orders, or from longer couplings than could be fitted.", "They are fitted to E = −Σ J e·e over pairs of unit vectors, so a positive J favours parallel spins. There are 2 couplings, out to 7.7 Å, which take in those of longer bonds. Of the couplings, 1 is too small to tell from none, and taken as none. The fit misses the energies by 0.00 meV per spin, where those energies span 0.00 meV per spin. The spins are Pu 5.0 μB, by the orders' net moments. Spin–orbit coupling is left out, and the functional describes the f moments of Pu badly, so what follows may be far from the truth.", "No coupling reaches 0.01 meV, so its spins are as good as free, and there are no values.", "The remaining notes are on the crystal's structure and ground state.", "The ground state's moments on plutonium are the spins alone, without the orbital moments that spin–orbit coupling brings. The real moments on plutonium, and their order, may be quite different, or they may vanish.", "The magnetic order is undecided, since the lowest states are too close to rank with confidence. The spins lie 7.4 Å or more apart and hardly couple, so they would be paramagnetic at all but the lowest temperatures.", "An order of the f orbitals strains the crystal by up to 0.4% and shifts atoms by up to 0.02 Å, which is averaged out in the structure that is given."]}, "run_times": {"this_property": ["r²SCAN+U single point, 2 runs (18 atoms, 18 k-points, spin-polarised): 2.1 to 3.0 min each on 4 vCPUs (Intel Xeon).", "r²SCAN+U single point, 7 runs (36 atoms, spin-polarised): from 72 s (9 k-points) to 3.0 min (12 k-points) on 16 vCPUs (Intel Xeon), summing to 12 min.", "Together these used 3.6 vCPU-hours."]}}